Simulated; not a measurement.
{"formula": "Ca6AuN3Br2", "space_group": "P-3m1", "property": "refractive index and optical absorption", "method": {"name": "r²SCAN by independent particles, moved to HSE06's gap, without excitons, local fields, phonons or spin–orbit coupling", "program": "dft", "known_error": "In our tests on 54 crystals with direct gaps over 1.2 eV, it missed the refractive index measured below the gap by 3% on average, while Abbe numbers were about a quarter too high, and absorption near the edge was often only half the measured."}, "notes": ["If p, d or f levels of Au form a band edge, spin–orbit coupling mixes them, which can brighten a weak or forbidden transition, though not one that parity forbids, and can shrink the spread between polarisations.", "The onsets share the error of HSE06's gap. In our tests on 150 semiconductors to which it gave 1 to 4 eV, HSE06 missed the measured gap by 0.3 eV on average, and was up to about 1 eV too narrow in ionic ones.", "The remaining notes are on the crystal's structure and ground state.", "In our tests on compounds of Rh, Ir, Pd, Pt or Au with oxygen or a halogen, the gap in r²SCAN was typically 30 to 50% narrower than HSE06's, which may itself be too wide."], "caution": "Some of these results are doubtful; see the notes after them.", "structure": {"cell": {"a": 3.682, "c": 20.748}, "sites": [["Ca", "2c", 0, 0, 0.2271], ["Ca", "2d", "1/3", "2/3", 0.1095], ["Ca", "2d", "1/3", "2/3", 0.5586], ["Au", "1a", 0, 0, 0], ["N", "1b", 0, 0, 0.5], ["N", "2d", "1/3", "2/3", 0.8309], ["Br", "2d", "1/3", "2/3", 0.3343]], "relaxed_in": "r²SCAN", "starting_structure": "a calculated one, made by putting other elements into a structure from the Materials Project or the Crystallography Open Database and relaxing it with the learned potential PET-OMat"}, "values": {"refractive_index_at_long_wavelengths": 2.48, "electronic_permittivity": 6.15, "refractive_index_at_589_nm": 2.96, "refractive_index_at_589_nm_by_polarisation": {"across c": 3.07, "along c": 2.73}, "birefringence_at_long_wavelengths": 0.025, "birefringence_at_589_nm": 0.337, "abbe_number": null, "onset_of_direct_absorption_at_1_per_μm_eV": 1.74, "onset_above_band_gap_eV": 0.14, "onset_of_direct_absorption_at_10_per_μm_eV": 2.25, "direct_absorption_at_589_nm_per_μm": 2.6, "efficiency_of_an_ideal_solar_cell_0.5_μm_thick_by_direct_absorption_percent": 25.1}, "ground_state": {"method": "r²SCAN", "program": "dft", "energy_above_hull_meV_per_atom": 7, "magnetic_order": "none"}, "notes_on_the_results": {"notes": ["Every transition is moved up by 0.42 eV, which makes the least direct gap 1.60 eV, as in HSE06. That is also its band gap.", "The transition across r²SCAN's least direct gap, at L, is forbidden or nearly so: its Kane energy 2|p|²/m is under 0.01 eV. The first transition at that point whose mean Kane energy is 1 eV or more lies 0.64 eV higher.", "Some polarisation reaches 1 per μm at 1.69 eV, and at 1.83 eV all of them do, a spread of 0.14 eV. By axis, it is first reached at 1.83 eV across c and 1.69 eV along c.", "Up to 9 eV, the mean ε₂, smoothed by 0.1 eV, has peaks of 8.5 at 3.3 eV, 5.7 at 3.9 eV and 4.9 at 6.5 eV.", "Light of 589 nm lies above the direct gap, so the index there is the real part of a complex one, which we haven't tested and which can change fast with the wavelength. The mean index doesn't rise from 656 nm to 486, where it is 2.84 and 2.84, so it has no Abbe number.", "Sunlight (AM1.5G) offers 25.6 mA/cm² above the band gap of 1.60 eV, of which a film 500 nm thick on a mirror, with no reflection at its front, absorbs 21.1. With only the radiative loss of a perfect absorber with that gap, a film's efficiency would be 25.1%.", "Spin–orbit coupling, which is left out, narrows the least direct gap by 0.11 eV, and may move the onsets by as much."]}, "run_times": {"this_property": ["HSE06 single point with band energies (12 atoms, 144 k-points, bands at 4 k-points): 40 s on 16 vCPUs (AMD EPYC).", "r²SCAN single point with independent-particle optics (12 atoms, 144 k-points, 132 bands, k·p interpolation between the k-points): 65 s on 4 vCPUs (Intel Xeon).", "r²SCAN single point with independent-particle optics (12 atoms, 144 k-points, 1 k-point for the optics, 48 empty bands): 25 s on 4 vCPUs (Intel Xeon).", "Together these used 17 vCPU-minutes."]}}